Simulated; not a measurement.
{"formula": "Fe3B4", "space_group": "Immm", "property": "magnetic ground state among collinear orders", "method": {"name": "r²SCAN", "program": "dft", "known_error": "On metals of V to Ni other than oxides and halides in our tests, it told rightly whether a magnet has a net moment or is an antiferromagnet in 82 of 96, made strong magnets' net moments 14% too large on average, and gave moments to 13 of 22 that have no magnetic order. Its competing phases and elements may have used one too. Put on one zero, their energies agreed within 0.13 meV per atom in nine of ten, but about one magnetic run in fifty ended in another state."}, "notes": ["The moments are spins alone, and a site's is that within a sphere whose radius is about 0.4 of its atom's shortest bond.", "A label such as Fe1 counts that element's sites, in the structure's order.", "r²SCAN puts the magnetic metals Cr, Fe and Co too low in energy beside many of their compounds, so one that has been made can seem unstable, most of all where that element is among its competing phases.", "r²SCAN can give a metal moments that are too large, or that the real one lacks, and can choose the wrong order."], "caution": "Some of these results are doubtful; see the notes after them.", "values": {"magnetic_order": "antiferromagnetic", "kind_of_order_is_decided_in_this_method": true, "net_moment_μB_per_formula_unit": 0.0, "site_moments_μB": {"Fe1": [1.82, -1.82], "Fe2": [1.54, -1.54]}, "list_of_orders": [{"order": "the ground state's order (spins opposed in all of the Fe2–Fe2 pairs at 2.65 Å and none of the Fe1–Fe2 pairs at 2.77 Å)", "energy_meV_per_magnetic_atom": -5.8}, {"order": "parallel spins", "energy_meV_per_magnetic_atom": 0}, {"order": "spins opposed in half of the Fe2–Fe2 pairs at 2.65 Å and none of the Fe1–Fe2 pairs at 2.77 Å", "energy_meV_per_magnetic_atom": 0.9}]}, "structure": {"cell": {"a": 2.909, "b": 2.94, "c": 12.666}, "sites": [["Fe", "2a", 0, 0, 0], ["Fe", "4j", 0.5, 0, 0.316], ["B", "4i", 0, 0, 0.4323], ["B", "4j", 0.5, 0, 0.147]], "relaxed_in": "r²SCAN", "starting_structure": "a calculated one from the Alexandria database"}, "ground_state": {"method": "r²SCAN", "program": "dft", "energy_above_hull_meV_per_atom": 72}, "notes_on_the_results": {"notes": ["By their coarse meshes of k-points, the list's energies can be several meV off.", "Spins are opposed in all of the Fe2–Fe2 pairs at 2.66 Å and in none of the Fe1–Fe2 pairs at 2.76 Å. The spins form (001) layers 1.7 to 2.3 Å apart, three up and three down.", "This is the lowest state found from 18 collinear starts. The list's distances and energies, per Fe, are from rougher runs with fewer k-points, on the structure relaxed from parallel spins. With the two compared states relaxed and with the full k-points, this state lies 11.5 meV per Fe below parallel spins. The list leaves out further states, from +38 up."]}}